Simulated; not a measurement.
{"formula": "BaCuIn", "space_group": "Pnma", "property": "optical response and colour of a metal", "method": {"name": "r²SCAN", "program": "dft", "known_error": "In our tests on 21 metals, its reflectance near 633 nm missed the measured one by 4 percentage points in the median, but by 19 to 28 in copper, TiN and AuAl₂, and in an earlier test by 38 in VN."}, "notes": ["The spectrum is that of independent particles, without local fields or spin–orbit coupling. The free electrons' damping isn't calculated, but taken as 0.1 eV. The transitions between bands are smeared by 0.1 eV, and their lifetimes, which would smooth peaks and dips, are left out.", "A reflectance is a flat surface's at normal incidence, and the colour is that of its mirror reflection in daylight. They and ε are means over polarisations. The film is free-standing and has that mean ε, and the sunlight is AM1.5G. The sphere is far smaller than the wavelength, and a value for a range is a mean over photon energy.", "r²SCAN puts the filled d bands of Cu too high, so any transitions from them begin too low, in a true metal by some tenths of an eV.", "The lowest plasmon is taken as the first energy at which ε₁ rises through zero with an ε₂ under 2, or under 5 if that zero is sharp. The strongest peak of energy loss can lie far higher. Over 8 eV ε₁ often grazes zero, so the plasmon can be many eV wide, and another zero could have counted. Its energy hasn't been tested against measurement."], "values": {"unscreened_plasma_energy_of_free_electrons_eV": 1.94, "least_unscreened_plasma_energy_over_polarisations_eV": 1.88, "polarisation_of_plasmon_and_onset": "none, as they are those of the mean ε", "lowest_plasmon_eV": 10.25, "interband_onset_eV": null, "reflectance_percent": {"450 nm": 56, "550 nm": 53, "633 nm": 55, "650 nm": 56}, "permittivity_at_633_nm": {"ε1": -2.0, "ε2": 18}, "interband_ε2": {"0.5 eV": 38, "0.75 eV": 43, "1 eV": 35, "1.25 eV": 35, "1.5 eV": 31, "2 eV": 18, "3 eV": 11, "5 eV": 4.3}, "plasmonic_quality_−ε1/ε2_at_633_nm": 0.11, "colour_CIELAB": {"L*": 78, "a*": 2, "b*": -2, "C*": 3}, "sunlight_absorbed_by_an_opaque_piece_percent": 42, "daylight_through_a_10_nm_film_percent": 25, "width_of_hyperbolic_range_eV": 0.0, "absorption_of_a_small_sphere_in_water_um2_per_um3": {"400 to 700 nm": 17, "700 to 1350 nm": 4.5}, "mean_interband_ε2_from_800_to_2500_nm": 37}, "structure": {"cell": {"a": 7.82, "b": 4.923, "c": 8.376}, "sites": [["Ba", "4c", 0.0476, 0.25, 0.1629], ["Cu", "4c", 0.3003, 0.25, 0.8674], ["In", "4c", 0.1349, 0.25, 0.5638]], "relaxed_in": "r²SCAN", "starting_structure": "a calculated one from the Alexandria database"}, "ground_state": {"method": "r²SCAN", "program": "dft", "energy_above_hull_meV_per_atom": 110, "magnetic_order": "none"}, "notes_on_the_results": {"notes": ["The free electrons' plasma energy is 1.94 eV (1.9 along a, 2.0 along b and 2.0 along c). The mean ε₁ first rises through zero at 0.27 eV, but with an ε₂ of 66 that is too damped to count as a plasmon. The lowest zero that is sharp, or has little loss, is the plasmon at 10.25 eV.", "The mean ε₂ of the transitions between bands is already over 1 at 0.3 eV, the lowest energy that is looked at, so no onset is given. A clear window, in which it stays under 1 just above the plasmon, is looked for only where the plasmon lies under 5 eV.", "At 633 nm, by axis, ε is −4.9 + 15i along a, −2.5 + 18i along b and 1.3 + 22i along c. Depending on the polarisation, it reflects 57% along a, 55% along b and 55% along c, a contrast of 2 points.", "The absorption of a small sphere of it in water has no strong, clear peak between 0.5 and 5 eV, but rises to 124 μm² per μm³ by 5 eV. The sphere's plasmon needs ε₁ near −3.5 and a small ε₂.", "From 1.36 eV to 2.17 eV, ε₁ is negative for one polarisation and positive for another. But to count as hyperbolic it has to be larger in size than ε₂ in both, and no such range is 0.05 eV wide. Within that stretch it comes nearest at 1.50 eV, where ε is −6.9 + 35i along a, −4.2 + 29i along b and 5.9 + 29i along c."]}, "run_times": {"this_property": ["r²SCAN single point with independent-particle optics (12 atoms, 180 k-points, 45-point k-mesh for the optics, 195 bands, k·p interpolation between the k-points): 3.6 min on 4 vCPUs (Intel Xeon)."]}}